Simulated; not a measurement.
{"formula": "MgNi2Pt9", "space_group": "P4/mmm", "property": "relaxed structure and formation energy", "method": {"name": "r²SCAN", "program": "our DFT code", "known_error": "On magnetic metals in our tests, it missed measured formation enthalpies by 0.08 eV per atom and volumes by 2% on average. Its competing phases and elements may have used any of our builds. Put on one zero, their energies agreed within 0.13 meV per atom in nine of ten, but about one magnetic run in fifty ended in another state."}, "notes": ["A learned potential took the relaxation's first steps, and DFT finished it. No distortion of lower symmetry was looked for, except any that an order of spins or orbitals brings, so the crystal may be unstable against one.", "The values with spin–orbit coupling rest on a further run, with no atom moved and the spins started along c. All the others leave it out. In our tests on six compounds, our DFT code and VASP differed by 0.01 eV per atom on average in the coupling's effect on the formation energy.", "The hull is built from a list of measured and predicted phases of these elements, in the same method. Most of those were relaxed by a learned potential and then loosely by DFT, which in a few left the potential's cell as it was.", "In our tests the cohesive energies of 22 transition metals missed by 0.4 eV per atom on average, and a compound carries its elements' errors in proportion.", "The states at the Fermi level are averaged over about 0.1 eV.", "A label such as Pt1 counts that element's sites, in the structure's order.", "The formation energy is relative to hcp Mg, ferromagnetic fcc Ni and fcc Pt.", "Our list of phases has no other structure of this formula, so none was compared.", "r²SCAN can give a metal moments that are too large, or that the real one lacks, and can choose the wrong order."], "structure": {"cell": {"a": 3.871, "c": 11.658}, "sites": [["Mg", "1a", 0, 0, 0], ["Ni", "2g", 0, 0, 0.3381], ["Pt", "1c", 0.5, 0.5, 0], ["Pt", "2e", 0, 0.5, 0.5], ["Pt", "2h", 0.5, 0.5, 0.3349], ["Pt", "4i", 0, 0.5, 0.1717]], "relaxed_in": "r²SCAN", "before_relaxation": {"source": "a calculated one from the Alexandria database", "space_group": "P4/mmm", "cell": {"a": 3.906, "c": 11.755}, "sites": [["Mg", "1a", 0, 0, 0], ["Ni", "2g", 0, 0, 0.3386], ["Pt", "1c", 0.5, 0.5, 0], ["Pt", "2e", 0, 0.5, 0.5], ["Pt", "2h", 0.5, 0.5, 0.3349], ["Pt", "4i", 0, 0.5, 0.1717]]}}, "values": {"formation_energy_eV_per_atom": -0.269, "energy_above_hull_meV_per_atom": 13, "cohesive_energy_eV_per_atom": 5.45, "band_gap_eV": 0.0, "states_at_fermi_level_per_eV_per_atom": 1.04, "unenhanced_sommerfeld_coefficient_mJ_per_K2_per_mol_of_atoms": 2.45, "density_g_per_cm3": 18.04, "volume_Å3_per_atom": 14.55, "magnetic_order": "antiferromagnetic", "kind_of_order_is_decided_in_this_method": true, "net_moment_μB_per_formula_unit": 0.0, "formation_energy_with_spin_orbit_eV_per_atom": -0.252, "band_gap_with_spin_orbit_eV": 0.0, "states_at_fermi_level_with_spin_orbit_per_eV_per_atom": 1.09, "dimensions_of_bonding": 3, "is_polar": false, "nearest_neighbours_Å": {"Ni–Pt": 2.7, "Pt–Pt": 2.71, "Mg–Pt": 2.74}, "neighbours": {"Mg": "12 Pt (4 at 2.74 and 8 at 2.78 Å) [cuboctahedron]", "Ni": "12 Pt (4 at 2.70 and 8 at 2.74 Å) [cuboctahedron]", "Pt1": "4 Mg at 2.74 Å and 8 Pt at 2.78 Å [cuboctahedron]", "Pt2": "4 Ni at 2.70 Å and 8 Pt (4 at 2.73 and 4 at 2.74 Å) [cuboctahedron]", "Pt3": "8 Pt (4 at 2.71 and 4 at 2.73 Å) and 4 Ni at 2.74 Å [cuboctahedron]", "Pt4": "8 Pt (2 at 2.71, 4 at 2.74 and 2 at 2.78 Å), 2 Ni at 2.74 Å and 2 Mg at 2.78 Å [cuboctahedron]"}, "shortest_distances_of_other_pairs_Å": {"Ni–Ni": 3.78, "Mg–Mg": 3.87, "Mg–Ni": 3.94}, "lowest_mixture_of_other_formulas": [{"formula": "NiPt2", "space_group": "I4/mmm", "share_of_atoms": 0.467, "formation_energy_eV_per_atom": -0.125, "structure_is_from": "Alexandria"}, {"formula": "MgPt7", "space_group": "Fm-3m", "share_of_atoms": 0.311, "formation_energy_eV_per_atom": -0.348, "structure_is_from": "the Materials Project"}, {"formula": "Mg4NiPt15", "space_group": "P4/mmm", "share_of_atoms": 0.222, "formation_energy_eV_per_atom": -0.519, "structure_is_by_analogy": true}], "energy_above_that_mixture_meV_per_atom": 13}, "notes_on_the_results": {"notes": ["The relaxed crystal is itself among the listed phases, one from Alexandria."]}, "run_times": {"relaxation_and_ground_state": ["The learned potential PET-OMat, first guess at the structure, which DFT may not use (12 atoms): 8 s on 4 vCPUs (Intel Xeon).", "Our DFT code, r²SCAN single point, 2 runs (12 atoms, spin-polarised): 33 s (50 k-points) and 47 s (243 k-points, light settings) on 4 vCPUs.", "Our DFT code, r²SCAN relaxation, 2 runs (12 atoms, spin-polarised): 34 s (200 k-points, 5 steps) and 95 s (486 k-points, 4 steps) on 4 vCPUs (Intel Xeon).", "Our DFT code, r²SCAN relaxation (24 atoms, 147 k-points, spin-polarised, 4 steps): 4 s on one H100 GPU.", "Our DFT code, r²SCAN single point, 11 runs: from 8 s (12 atoms, 243 k-points, light settings) to 2.7 min (24 atoms, 128 k-points, spin-polarised, light settings) on 4 vCPUs, summing to 11 min.", "Our DFT code, r²SCAN single point, 6 runs (spin-polarised): from 11 s (24 atoms, 100 k-points, light settings) to 51 s (24 atoms, 128 k-points, light settings) on 16 vCPUs, summing to 2.4 min.", "Our DFT code, r²SCAN single point with band energies (24 atoms, 243 k-points, bands at 65 k-points, spin-polarised): 7.2 min on 4 vCPUs (AMD EPYC 7R43).", "Our DFT code, r²SCAN single point with density of states (24 atoms, 64 k-points, 512-point k-mesh for the density of states, spin-polarised): 2.5 min on 4 vCPUs (Intel Xeon Platinum 8375C).", "Our DFT code, r²SCAN+SOC single point with density of states (24 atoms, 64 k-points, 512-point k-mesh for the density of states): 7 s on one H100 GPU.", "Together these used 2.2 vCPU-hours and 11 s of an H100."]}}